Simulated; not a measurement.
{"formula": "LaFeBC", "space_group": "P4/nmm", "property": "magnetic moments under pressure", "method": {"name": "r²SCAN, from cells of slightly less and more volume with the shape and atoms relaxed, at 0 K", "program": "dft", "known_error": "In our tests of r²SCAN on three strongly magnetic metals, the net moment's fall with pressure was within 12% of the measured one in two of them, but three times too small in YFe₂, and in 29 crystals whose d ln m/d ln V was 1 or more, another meta-GGA found no magnetic order in half, and typically differed by a factor of two in the rest."}, "notes": ["The remaining notes are on the crystal's structure and ground state.", "r²SCAN puts the magnetic metals Cr, Fe and Co too low in energy beside many of their compounds, so one that has been made can seem unstable, most of all where that element is among its competing phases.", "r²SCAN can give a metal moments that are too large, or that the real one lacks, and can choose the wrong order."], "structure": {"origin_choice": 2, "cell": {"a": 3.787, "c": 8.133}, "sites": [["La", "2c", 0.25, 0.25, 0.3317], ["Fe", "2a", 0.75, 0.25, 0], ["B", "2c", 0.25, 0.25, 0.8436], ["C", "2c", 0.25, 0.25, 0.6618]], "relaxed_in": "r²SCAN", "starting_structure": "a guess, made by putting other elements into a known structure and scaling its cell"}, "values": {"log_moment_slope_with_log_volume": 0.88, "hydrostatic_bulk_modulus_GPa": 115}, "ground_state": {"method": "r²SCAN", "program": "dft", "energy_above_hull_meV_per_atom": 180, "magnetic_order": "antiferromagnetic"}, "notes_on_the_results": {"notes": ["With 2% less and more volume (steps of 0.02 in ln V), and the shape and atoms relaxed, in the same magnetic order, the pressure changes by +2.39 and −2.21 GPa, which is a bulk modulus of 115 GPa. Each 1% of volume changes a by 0.28% and c by 0.45%.", "The integral of the spin density's size, which is 0.80 μB per atom, changes by −1.77% when squeezed and by +1.75% when stretched, so d ln m/d ln V is 0.88."]}, "run_times": {"this_property": ["r²SCAN relaxation in a fixed cell, 5 runs (16 atoms, 507 k-points, spin-polarised): from 11 s (1 step) to 24 s (5 steps) on 16 vCPUs (AMD EPYC), summing to 86 s."]}}